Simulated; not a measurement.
{"material": "Pnma Cr₃C₂(001) on P4/mmm BaNb₇O₉(001)", "family": "joints between two conductors", "design": {"substrate": "BaNb7O9", "film": "Cr3C2", "fit": 1}, "method": "One abrupt interface between two stoichiometric slabs in vacuum, at 0 K, with the film strained to the substrate. Indices are on the axes of each space group's standard setting. Each crystal was relaxed beforehand in r²SCAN+rVV10 in VASP. The learned potential PET-MAD ranked its faces and endings, and with D3 chose the arrangement, and but for magnetic metals and some other magnets set the film's thinning and inner displacements and each slab's far face, which DFT holds as they are. r²SCAN+rVV10 in our DFT code (PAW, 480 eV, dipole correction) relaxed up to 6 Å on each side of the interface, and the same atoms of each slab alone, for up to three pairs of endings. The values are those of the pair with the highest work of separation less the cost of its two cuts, which is the potential's less what the bare slabs gain in DFT.", "check_against_measurements": {"summary": "The works were compared with published values for 30 pairs. The 6 pairs of solid elements, whose values rest on estimated surface energies, were 0.27 J/m² off (root mean square), but the 24 of a metal on a carbide, nitride or boride, mostly measured as liquid drops and then raised by 28% (the median by which the solid metals' calculated surface energies exceed their liquids' measured surface tensions), were 1.3 J/m² too high on average, and their differences hardly beat predicting none (1.15 against 1.26 J/m²). The work functions of 41 faces, nearly all of elements, were 0.31 eV off, and 0.11 eV too low on average. Works between other compounds, and the distance, are unchecked. About a fifth of the library was added after this comparison: most of its magnets, ordered alloys and semimetals, every crystal of over 24 atoms, and those with Pr, Nd or a noble gas.", "properties": {"work of separation": {"bar": "missed, with an error in a change of 1.18 J/m², against a bar of 0.45 and 1.44 for predicting no change", "least_change_taken_as_resolved": "1.45 J/m²"}, "contact potential": {"bar": "missed, with an error in a change of 0.41 eV, against a bar of 0.30 and 0.82 for predicting no change", "least_change_taken_as_resolved": "0.45 eV"}}}, "warnings": ["Cr₃C₂ is taken to have no magnetic order, and so has no spin here, whether or not r²SCAN would give it a moment.", "Nothing tests how far the two crystals would react in time, or whether this interface could be grown. Other faces, endings or oxygen contents can give very different values."], "substrate": {"formula": "BaNb7O9", "space_group": "P4/mmm", "lattice_lengths_A": [4.191, 4.191, 12.408], "face": "(001)", "cells_in_the_ending": 1, "outer_planes_before_relaxing": "NbO₂, Nb₂O at 2.1 Å", "on_the_relaxed_bare_face": "each element's outermost atom lies at a depth of 0.0 Å for O, 0.1 Å for Nb and 10.2 Å for Ba", "bare_work_function_eV": 3.04}, "film": {"formula": "Cr3C2", "space_group": "Pnma", "lattice_lengths_A": [5.432, 2.79, 11.383], "face": "(001)", "cells_in_the_ending": 1, "outer_planes_before_relaxing": "Cr, CrC at 0.4 Å, CrC at 1.8 Å, Cr at 2.2 Å", "on_the_relaxed_bare_face": "each element's outermost atom lies at a depth of 0.0 Å for Cr and 0.4 Å for C", "note": "The lattice lengths are the unstrained crystal's, and the bare levels the strained film's.", "bare_work_function_eV": 5.03}, "fit": "5 cells of Cr₃C₂(001) on 4 of BaNb₇O₉(001), with [1-10] along [110], in 70.3 Å² and 168 atoms; the film is strained by −2.4% and −5.0% in the plane and +3.5% along its normal", "values": {"work_of_separation_J_per_m2": 1.98, "shortest_distance_across_A": 1.9, "contact_potential_eV": 1.99}, "standard_errors": {}, "definitions": {"work_of_separation_J_per_m2": "The energy to part the interface into two relaxed slabs, with the film still strained.", "shortest_distance_across_A": "The shortest distance between an atom of the substrate and one of the film.", "contact_potential_eV": "The film's work function less the substrate's, on the bare faces that join."}, "search": ["the learned potential PET-MAD, with D3's dispersion, relaxed 32 placings of 4 pairs of endings, and has a work of separation of 1.94 J/m² for this one", "BaNb₇O₉ ends, before relaxing and in one cell of its face, in NbO₂, Nb₂O at 2.1 Å", "Cr₃C₂ ends, before relaxing and in one cell of its face, in Cr, CrC at 0.4 Å, CrC at 1.8 Å, Cr at 2.2 Å"], "other_endings": ["in the same DFT with Cr₃C₂ ending in CrC, CrC at 0.9 Å, Cr at 2.3 Å, CrC at 2.7 Å, which ranks 0.65 J/m² behind: contact potential +1.46 eV and work of separation 1.34 J/m², with a bare work function of 4.49 eV for Cr₃C₂ and Cr–O nearest across (its joined cell's furthest atom, of C, moved 0.45 Å)", "in the same DFT with BaNb₇O₉ ending in BaO, NbO₂ at 2.0 Å and Cr₃C₂ ending in CrC, CrC at 0.9 Å, Cr at 2.3 Å, CrC at 2.7 Å, which ranks 1.03 J/m² behind: contact potential +3.28 eV and work of separation 0.98 J/m², with a bare work function of 1.21 eV for BaNb₇O₉, a bare work function of 4.49 eV for Cr₃C₂ and C–Ba nearest across (its joined cell's furthest atom, of C, moved 0.35 Å)"], "bonding": "shortest distance across 1.90 Å (Cr–O, the film's atom first); contacts within 1.17 times their covalent radii and 0.7 Å of both atoms' shortest: Cr–O 8.5 per nm² at 1.90–2.30 Å, C–Nb 1.4 per nm² at 2.28 Å, Cr–Nb 8.5 per nm² at 2.36–2.86 Å", "structure": {"cell_A": [[4.191, 4.191, 0.0], [-8.382, 8.382, 0.0], [0.0, 0.0, 35.84]], "symbols": "Ba O O O Nb Nb Nb O Nb O O O Nb Nb Nb O O Ba O O O Nb Nb Nb O Nb O O O Nb Nb Nb O O Ba O O O Nb Nb Nb O Nb O O O Nb Nb Nb O O Ba O O O Nb Nb Nb O Nb O O O Nb Nb Nb O O C Cr Cr C Cr Cr C C Cr Cr C Cr Cr C Cr Cr C C Cr Cr C Cr Cr C Cr Cr C C Cr Cr C Cr Cr C Cr Cr C C Cr Cr C Cr Cr C Cr Cr C C Cr Cr C Cr Cr C Cr Cr C C Cr Cr C Cr Cr C Cr Cr C C Cr Cr C Cr Cr C Cr Cr C C Cr Cr C Cr Cr C Cr Cr C C Cr Cr C Cr Cr C Cr Cr C C Cr Cr", "substrate_atoms": 68, "positions_from_the_learned_potential_A": [[-4.19, 4.19, 6.7], [-2.1, 6.29, 6.6], [-4.19, 6.29, 8.53], [-2.1, 4.19, 8.53], [-2.1, 6.29, 8.64], [-4.19, 6.28, 10.64], [-2.09, 4.19, 10.64], [0.0, 8.38, 10.72], [-2.1, 6.29, 12.7], [-4.2, 6.3, 12.72], [-2.11, 4.2, 12.77], [0.0, 8.37, 14.83], [-4.29, 6.29, 14.84], [-2.11, 4.07, 14.9], [-2.19, 6.19, 17.15], [-4.2, 6.35, 16.83], [-2.22, 4.12, 17.02], [-4.19, 8.38, 6.7], [-2.1, 10.48, 6.6], [-4.19, 10.48, 8.53], [-2.1, 8.38, 8.53], [-6.29, 6.29, 8.64], [-4.19, 10.48, 10.64], [-2.09, 8.38, 10.64], [-4.19, 8.38, 10.72], [-2.11, 10.48, 12.89], [-4.19, 10.47, 12.81], [-2.11, 8.39, 12.78], [-4.18, 8.39, 14.91], [-4.07, 10.48, 14.96], [-2.08, 8.47, 14.92], [-6.26, 6.28, 16.98], [-4.2, 10.51, 17.11], [-1.81, 8.3, 17.0], [0.0, 0.0, 6.7], [2.09, 2.1, 6.6], [-0.0, 2.1, 8.53], [-6.29, 8.38, 8.53], [2.1, 2.1, 8.64], [-0.0, 2.09, 10.64], [-6.28, 8.38, 10.64], [-4.19, 12.57, 10.72], [-6.27, 10.48, 12.7], [0.01, 2.1, 12.77], [-6.29, 8.39, 12.79], [-8.36, 8.39, 14.86], [-0.07, 2.12, 14.89], [-6.28, 8.31, 14.93], [2.14, 2.19, 17.17], [0.05, 2.36, 16.96], [-6.44, 8.44, 17.03], [0.0, 4.19, 6.7], [2.09, 6.29, 6.6], [-0.0, 6.29, 8.53], [2.09, 4.19, 8.53], [-2.1, 2.1, 8.64], [-0.0, 6.28, 10.64], [2.1, 4.19, 10.64], [0.0, 4.19, 10.72], [-2.09, 2.1, 12.87], [-0.0, 6.29, 12.77], [2.11, 4.19, 12.76], [0.01, 4.19, 14.81], [0.09, 6.25, 14.9], [2.14, 4.29, 14.89], [-2.06, 2.07, 16.89], [-0.01, 6.0, 16.96], [2.29, 4.23, 16.95], [-1.67, 2.18, 29.24], [1.66, 4.68, 29.1], [-0.08, 1.31, 28.66], [0.04, 5.54, 28.39], [-2.04, 2.06, 27.14], [0.69, 4.36, 26.83], [-0.33, 1.23, 26.65], [0.77, 5.78, 25.42], [-0.28, 2.64, 25.24], [2.44, 4.95, 24.84], [0.24, 1.42, 23.71], [0.47, 5.66, 23.35], [-1.19, 2.32, 22.74], [1.94, 4.77, 22.4], [0.71, 1.56, 21.18], [1.42, 6.01, 20.89], [-0.96, 2.44, 20.54], [1.16, 4.46, 19.61], [3.09, 5.1, 19.26], [-0.12, 5.6, 18.83], [-2.51, 4.69, 29.24], [0.82, 7.2, 29.1], [-0.92, 3.82, 28.66], [-0.79, 8.05, 28.39], [-2.88, 4.57, 27.14], [-0.15, 6.87, 26.83], [-1.17, 3.74, 26.65], [-0.07, 8.3, 25.42], [-1.12, 5.15, 25.24], [-2.59, 3.27, 24.84], [-0.57, 3.93, 23.71], [-0.36, 8.17, 23.39], [-2.03, 4.84, 22.81], [-3.06, 3.09, 22.47], [-0.07, 4.08, 21.23], [-3.61, 4.35, 20.97], [-1.73, 4.93, 20.79], [0.38, 7.16, 19.66], [-1.94, 3.69, 19.21], [-1.18, 8.13, 18.9], [-3.34, 7.2, 29.24], [-4.21, 5.52, 29.1], [-1.76, 6.34, 28.66], [-5.82, 6.38, 28.39], [-3.72, 7.09, 27.14], [-5.18, 5.2, 26.83], [-2.0, 6.25, 26.65], [-5.1, 6.62, 25.42], [-1.96, 7.67, 25.24], [-3.43, 5.78, 24.84], [-1.38, 6.45, 23.72], [-5.42, 6.54, 23.4], [-2.88, 7.36, 22.87], [-3.91, 5.62, 22.54], [-0.87, 6.62, 21.33], [-4.42, 6.85, 21.04], [-2.56, 7.49, 20.88], [-4.36, 5.52, 19.56], [-2.57, 6.11, 19.54], [-6.17, 6.18, 19.47], [-4.18, 9.72, 29.24], [-5.05, 8.03, 29.1], [-2.6, 8.85, 28.66], [-6.66, 8.89, 28.39], [-4.55, 9.6, 27.14], [-6.02, 7.71, 26.83], [-2.84, 8.77, 26.65], [-5.94, 9.14, 25.42], [-2.79, 10.18, 25.24], [-4.27, 8.3, 24.84], [-2.24, 8.98, 23.72], [-6.27, 9.06, 23.36], [-3.74, 9.89, 22.8], [-4.77, 8.16, 22.51], [-1.73, 9.13, 21.46], [-5.31, 9.38, 20.92], [-3.47, 9.99, 20.76], [-5.36, 7.89, 19.7], [-3.43, 8.5, 19.46], [-6.93, 8.63, 18.93], [3.36, 3.85, 29.24], [-5.89, 10.55, 29.1], [-3.44, 11.36, 28.66], [0.88, 3.03, 28.39], [2.99, 3.73, 27.14], [1.53, 1.84, 26.83], [-3.68, 11.28, 26.65], [1.6, 3.27, 25.42], [-7.82, 8.51, 25.24], [-5.1, 10.81, 24.84], [-7.29, 7.31, 23.71], [1.28, 3.17, 23.33], [3.8, 4.02, 22.75], [-5.61, 10.66, 22.45], [-6.79, 7.5, 21.36], [2.25, 3.43, 20.85], [-4.25, 12.43, 20.56], [-6.24, 10.42, 19.41], [-4.32, 10.95, 19.17], [0.33, 2.76, 18.92]], "relaxed_positions_A": [[-4.19, 4.19, 6.7], [-2.1, 6.29, 6.6], [-4.19, 6.29, 8.53], [-2.1, 4.19, 8.53], [-2.1, 6.29, 8.64], [-4.19, 6.28, 10.64], [-2.09, 4.19, 10.64], [0.0, 8.38, 10.72], [-2.1, 6.29, 12.81], [-4.2, 6.29, 12.73], [-2.1, 4.19, 12.76], [-0.01, 8.37, 14.82], [-4.21, 6.29, 14.84], [-2.12, 4.15, 14.87], [-2.19, 6.18, 17.03], [-4.25, 6.37, 16.84], [-2.24, 4.13, 16.98], [-4.19, 8.38, 6.7], [-2.1, 10.48, 6.6], [-4.19, 10.48, 8.53], [-2.1, 8.38, 8.53], [-6.29, 6.29, 8.64], [-4.19, 10.48, 10.64], [-2.09, 8.38, 10.64], [-4.19, 8.38, 10.72], [-2.11, 10.48, 12.83], [-4.19, 10.48, 12.79], [-2.1, 8.38, 12.78], [-4.2, 8.39, 14.9], [-4.18, 10.47, 14.93], [-2.1, 8.36, 14.9], [-6.3, 6.25, 17.06], [-4.21, 10.5, 17.03], [-1.88, 8.31, 16.98], [0.0, 0.0, 6.7], [2.09, 2.1, 6.6], [-0.0, 2.1, 8.53], [-6.29, 8.38, 8.53], [2.1, 2.1, 8.64], [-0.0, 2.09, 10.64], [-6.28, 8.38, 10.64], [-4.19, 12.57, 10.72], [-6.27, 10.47, 12.82], [0.01, 2.1, 12.76], [-6.29, 8.38, 12.78], [-8.37, 8.39, 14.86], [0.02, 2.12, 14.88], [-6.3, 8.41, 14.91], [2.12, 2.16, 17.1], [0.04, 2.35, 16.94], [-6.46, 8.41, 16.99], [0.0, 4.19, 6.7], [2.09, 6.29, 6.6], [-0.0, 6.29, 8.53], [2.09, 4.19, 8.53], [-2.1, 2.1, 8.64], [-0.0, 6.28, 10.64], [2.1, 4.19, 10.64], [0.0, 4.19, 10.72], [-2.09, 2.09, 12.81], [-0.0, 6.27, 12.75], [2.12, 4.19, 12.76], [-0.0, 4.19, 14.8], [-0.01, 6.26, 14.87], [2.12, 4.22, 14.89], [-2.04, 2.09, 16.94], [-0.02, 6.06, 16.88], [2.27, 4.22, 16.94], [-1.75, 2.17, 29.25], [1.57, 4.67, 29.11], [-0.17, 1.3, 28.66], [-0.04, 5.53, 28.4], [-2.12, 2.05, 27.14], [0.61, 4.35, 26.83], [-0.41, 1.22, 26.66], [0.68, 5.77, 25.42], [-0.36, 2.63, 25.24], [2.36, 4.94, 24.84], [0.18, 1.42, 23.71], [0.41, 5.65, 23.35], [-1.25, 2.31, 22.73], [1.89, 4.76, 22.4], [0.61, 1.56, 21.12], [1.34, 5.99, 20.91], [-1.04, 2.43, 20.52], [1.05, 4.47, 19.65], [2.95, 5.11, 19.2], [-0.02, 5.66, 18.74], [-2.59, 4.68, 29.25], [0.74, 7.19, 29.11], [-1.0, 3.81, 28.66], [-0.87, 8.05, 28.4], [-2.96, 4.56, 27.14], [-0.23, 6.86, 26.83], [-1.25, 3.73, 26.66], [-0.15, 8.29, 25.42], [-1.2, 5.15, 25.24], [-2.67, 3.26, 24.84], [-0.64, 3.92, 23.71], [-0.44, 8.17, 23.38], [-2.1, 4.82, 22.81], [-3.13, 3.09, 22.48], [-0.17, 4.08, 21.24], [-3.72, 4.36, 20.98], [-1.85, 4.92, 20.81], [0.29, 7.16, 19.69], [-2.03, 3.65, 19.21], [-1.26, 8.12, 18.93], [-3.43, 7.2, 29.25], [-4.29, 5.51, 29.11], [-1.84, 6.33, 28.66], [-5.9, 6.37, 28.4], [-3.8, 7.08, 27.14], [-5.26, 5.19, 26.83], [-2.09, 6.25, 26.66], [-5.18, 6.61, 25.42], [-2.04, 7.66, 25.24], [-3.51, 5.78, 24.84], [-1.46, 6.44, 23.71], [-5.49, 6.54, 23.38], [-2.95, 7.35, 22.84], [-3.98, 5.62, 22.54], [-0.94, 6.62, 21.36], [-4.47, 6.82, 21.02], [-2.63, 7.47, 20.8], [-4.39, 5.51, 19.49], [-2.59, 6.04, 19.49], [-6.21, 6.14, 19.42], [-4.26, 9.71, 29.25], [-5.13, 8.02, 29.11], [-2.68, 8.84, 28.66], [-6.74, 8.88, 28.4], [-4.64, 9.59, 27.14], [-6.1, 7.7, 26.83], [-2.92, 8.76, 26.66], [-6.02, 9.13, 25.42], [-2.87, 10.17, 25.24], [-4.35, 8.29, 24.84], [-2.31, 8.98, 23.71], [-6.33, 9.06, 23.36], [-3.8, 9.89, 22.79], [-4.83, 8.16, 22.5], [-1.83, 9.13, 21.45], [-5.38, 9.38, 20.93], [-3.54, 9.96, 20.73], [-5.45, 7.87, 19.71], [-3.56, 8.51, 19.42], [-6.96, 8.63, 18.93], [3.28, 3.84, 29.25], [-5.97, 10.54, 29.11], [-3.52, 11.36, 28.66], [0.8, 3.02, 28.4], [2.91, 3.72, 27.14], [1.44, 1.83, 26.83], [-3.76, 11.28, 26.66], [1.52, 3.26, 25.42], [-7.9, 8.5, 25.24], [-5.19, 10.8, 24.84], [-7.36, 7.3, 23.7], [1.22, 3.16, 23.33], [3.75, 4.02, 22.74], [-5.67, 10.66, 22.43], [-6.87, 7.49, 21.32], [2.17, 3.43, 20.85], [-4.35, 12.43, 20.54], [-6.3, 10.43, 19.38], [-4.37, 10.97, 19.21], [0.29, 2.78, 18.95]], "largest_force_eV_per_A": 0.062}, "run_times": ["structure search with the learned potential PET-MAD and D3 (168 atoms): 502 s on 16 vCPUs (AMD EPYC).", "r²SCAN+rVV10 relaxation of a slab in our DFT code, 7 runs (68 to 168 atoms): 77 to 1,359 s each on 16 vCPUs (AMD EPYC, Intel Xeon).", "r²SCAN+rVV10 single point of a slab in our DFT code, 7 runs (68 to 168 atoms): 34 to 917 s each on 16 vCPUs (AMD EPYC, Intel Xeon)."]}